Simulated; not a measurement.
{"material": "amorphous Si₀.₅Zn₀.₅O₀.₉₁N₀.₃₉ on Si", "family": "amorphous insulators on silicon, germanium and other cubic channels", "design": {"channel": "Si", "host": "Zn", "guest": "Si", "share": 0.5, "nitrogen": 0.3}, "what": "band alignment of amorphous Si₀.₅Zn₀.₅O₀.₉₁N₀.₃₉ and Si(001), as the mean of 10 stacks", "method": "A stack is periodic, with two abrupt interfaces on Si(001), and has no native oxide, interlayer, hydrogen or fixed charge. The insulator has just enough extra anions to take the electrons of the faces' cut bonds. The insulator was melted and quenched between the faces by the learned potential PET-MAD, with every mass set to 25 u, under restraints that keep the channel whole, its back bonds free of anions, the anions apart and the film unpolarised. Then r²SCAN relaxed it for up to about eight steps at one k-point, with the channel's inner planes held, and lined up the two sides by the potentials at their atoms. The insulator's edges are medians over 6 cells of the glass alone, which PET-MAD quenched and r²SCAN relaxed. They are from PBE0 with 1/ε∞ of exact exchange, in one snapshot of PET-MAD's zero-point and 300 K vibrations. The channel's edges are HSE06's at r²SCAN's lattice, with the valence edge raised as spin–orbit coupling raises r²SCAN's. The code is our DFT code, but for the channel's lattice and spin–orbit shift and the glass's ε∞, which are VASP's. The optical permittivity is from r²SCAN in VASP.", "check_against_measurements": {"summary": "This method failed its check, against internal photoemission from one group on 12 channels and photoemission from seven groups on silicon. Between channels, a change in the insulator's conduction edge over the channel's valence edge was 0.68 eV off (root mean square), where 0.5 was allowed and predicting no change gives 0.70. A change of insulator was 0.69 eV off for electrons, against 0.64, and 0.87 for holes, against 0.92. Without silica, both were about twice as far off as predicting no change. Against internal photoemission, the conduction edges of insulators other than silica lay 0.5 eV too low on silicon, on average, and 0.5 eV too high on germanium. Barriers for holes were 0.7 eV too high on average, and Al₂O₃'s and HfO₂'s on silicon 0.9 to 2.3 eV too high. Nine of the alloy channels weren't compared, SiGe among them. The channel's gap, which the barrier for electrons subtracts, is unchecked, as are the density, the permittivity and the bonds.", "properties": {}}, "caveats": ["The potential feels no long-range field, and it sets where the ions near the interface end up, and so the interface's dipole. Melting eight pairs again in r²SCAN moved their mean barriers by up to 0.7 eV, and the standard errors leave that out.", "A stack has a gap if r²SCAN gives it over 0.3 eV at its one k-point. The others are averaged in, and the mean is unsound if they are the majority.", "By our own rule, a cell is partly crystallised if its cations' strongest Bragg peak is over half a perfect crystal's. Glassy ones have 0.15 to 0.4 of it, and some lie between.", "The hybrid's gaps of these glasses can miss those of real films by about 2 eV either way. Silica's is 9.9 eV against a measured 8.9 (Afanas'ev and Stesmans, 2000)."], "against_photoemission": "This very pair wasn't compared. In the check's Si₀.₅₇Hf₀.₄₃O₁.₂₆N₀.₄₉ on Si, the insulator's conduction edge over the channel's valence edge is 0.38 eV above one group's measured value, and the barrier for holes is 0.60 eV above one group's measured value. Nitrogen moves the valence edge, and this design may miss by another amount.", "percent_of_stacks_with_a_gap": 40.0, "channel_gap_ev": 1.117, "values": {"electron_barrier_ev": null, "hole_barrier_ev": null, "insulator_gap_ev": 4.89, "density_g_cm3": 3.572, "optical_permittivity": 3.122}, "standard_errors_of_sampling": {"electron_barrier_ev": 0.218, "hole_barrier_ev": 0.2, "insulator_gap_ev": 0.11, "density_g_cm3": 0.053, "optical_permittivity": 0.051}, "standard_deviation_between_stacks_ev": 0.622, "with_the_glass_edges_from": {"r2scan": {"electron_barrier_ev": null, "hole_barrier_ev": null}, "hse06": {"electron_barrier_ev": null, "hole_barrier_ev": null}, "dielectric_dependent_pbe0_at_rest": {"electron_barrier_ev": null, "hole_barrier_ev": null}}, "partly_crystallised_but_counted_with_the_rest": {"stacks": "0 of 10", "cells_of_the_glass": "0 of 6"}, "definitions": "The barrier for holes is the channel's valence edge less the insulator's, and that for electrons is the insulator's conduction edge less the channel's. By our own rule, the glass's valence edge passes over one filled level for every 20 anions, which in oxides usually puts it 0.2 to 0.7 eV under the highest, and with nitrogen can put it further. Its conduction edge passes over up to as many empty levels that are spread over fewer than ten atoms.", "notes_on_the_results": {"why_null": "Most of this design's stacks have no gap, so charge can cross their interfaces and pin the line-up. The mean barriers are left null, as are those of each stack with no gap."}, "run_times": ["r²SCAN and HSE06 on the channel's crystal in our DFT code (8 atoms): 26 s on 16 vCPUs (Intel Xeon).", "melt, quench and vibrations of the glass with PET-MAD, 6 runs (129 atoms): 1,399 to 3,951 s each on 4 vCPUs (AMD EPYC, Intel Xeon).", "r²SCAN relaxation of the glass in our DFT code, 6 runs (129 atoms): 136 to 1,018 s each on 16 vCPUs (Intel Xeon).", "levels of the glass in our DFT code, once with HSE06 and twice with dielectric-dependent PBE0, 6 runs (129 atoms): 317 to 816 s each on 16 vCPUs (AMD EPYC, Intel Xeon).", "melt and quench of the insulator on the channel with PET-MAD, 10 runs (254 atoms): 746 to 2,133 s each on 16 vCPUs (AMD EPYC, Intel Xeon).", "r²SCAN relaxation of the stack in our DFT code, 10 runs (254 atoms): 187 to 436 s each on 16 vCPUs (AMD EPYC, Intel Xeon)."]}